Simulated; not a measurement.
{"formula": "Ag4CdGe2S7", "space_group": "Cc", "property": "surface energy and band edges", "of": {"face": "(0 0 1)", "terminations": ["Ag, with S at 0.66 Å beneath it as cut", "Ag, with S at 0.92 Å beneath it as cut"]}, "method": {"name": "r²SCAN on a slab", "program": "dft"}, "notes": ["The cut isn't flat, but goes round some atoms.", "The cut breaks 10.0 Ag–S (2.53 to 2.70 Å) and 1.7 Cd–S (2.57 Å) bonds per nm², for the two new faces together.", "The slab's two sides differ, so its energy and stress are their means, and any pair of numbers is in the order of the terminations.", "The slab is bare and stoichiometric. A learned potential (PET-OMat) chose its cut.", "The remaining notes are on the crystal's structure and ground state.", "r²SCAN puts Cu's and Ag's filled d levels too high, so such a compound's gap is typically 0.6 to 1.1 eV too narrow, and can close."], "caution": "Some of these results are doubtful; see the notes after them.", "structure": {"cell": {"a": 17.568, "b": 6.834, "c": 10.588, "beta": 93.36}, "sites": [["Ag", "4a", 0, 0.1178, 0], ["Ag", "4a", 0.0683, 0.2998, 0.3547], ["Ag", "4a", 0.2182, 0.3148, 0.0744], ["Ag", "4a", 0.2752, 0.1703, 0.4543], ["Cd", "4a", 0.4275, 0.1697, 0.1657], ["Ge", "4a", 0.138, 0.1799, 0.711], ["Ge", "4a", 0.349, 0.3279, 0.7849], ["S", "4a", 0.046, 0.3245, 0.8143], ["S", "4a", 0.1098, 0.1252, 0.1656], ["S", "4a", 0.1636, 0.3421, 0.5412], ["S", "4a", 0.2445, 0.1722, 0.8571], ["S", "4a", 0.3185, 0.3591, 0.2557], ["S", "4a", 0.3895, 0.1852, 0.6127], ["S", "4a", 0.4398, 0.2917, 0.9379]], "relaxed_in": "r²SCAN", "starting_structure": "a calculated one from the Materials Project", "slab": {"atoms": 56, "thickness_A": 21.1, "surface_cell": {"a": 6.83, "b": 9.43, "gamma": 111.3}}}, "values": {"mean_surface_energy_J_per_m2": null, "ionisation_energy_eV": null, "electron_affinity_eV": null}, "ground_state": {"method": "r²SCAN", "program": "dft", "energy_above_hull_meV_per_atom": 4, "magnetic_order": "none"}, "notes_on_the_results": {"notes": ["As cut, the slab seems to have an electric field inside, from a polar cut or from charge that passes between its sides, and it wasn't relaxed. Another termination of this face needn't have one. Such a field tilts a slab's levels, and makes its energy depend on its thickness. So its figures are unreliable, and none is given as a value."], "on_the_method": {"known_error": "None applies, since it gives no value."}}, "run_times": {"this_property": ["The learned potential PET-OMat, first guess at the structure, which DFT may not use (28 atoms): 10 s on 4 vCPUs (AMD EPYC).", "The learned potential PET-OMat, screening and relaxations of candidate slabs, 7 runs: from 94 s (at most 128 atoms, 1 face) to 12 min (at most 128 atoms, 17 faces) on 16 vCPUs, summing to 29 min.", "r²SCAN single point, 37 runs: from 17 s (28 atoms, 36 k-points) to 15 min (168 atoms, 18 k-points, cell with vacuum) on 16 vCPUs (AMD EPYC), summing to 2.3 h.", "r²SCAN single point, 4 runs (28 atoms): from 32 s (18 k-points) to 46 s (24 k-points) on 4 vCPUs (AMD EPYC), summing to 2.8 min.", "r²SCAN relaxation in a fixed cell, 3 runs (cell with vacuum): from 2.0 min (84 atoms, 3 k-points, 9 steps) to 10 min (140 atoms, 12 k-points, 6 steps) on 16 vCPUs (AMD EPYC), summing to 23 min.", "r²SCAN single point with band energies, 2 runs: 20 s (28 atoms, 30 k-points, bands at 1 k-point) and 15 min (140 atoms, 24 k-points, bands at 11 k-points, cell with vacuum) on 16 vCPUs (AMD EPYC).", "r²SCAN single point with band energies (28 atoms, 15 k-points, bands at 1 k-point): 30 s on 4 vCPUs (AMD EPYC).", "HSE06 single point with band energies (28 atoms, 30 k-points, bands at 2 k-points): 93 s on 32 vCPUs (AMD EPYC).", "HSE06 single point (84 atoms, 6 k-points, cell with vacuum): 2.3 h on 32 vCPUs (Intel Xeon).", "Together these used 128 vCPU-hours.", "These runs were for 11 cuts of its faces together."]}}